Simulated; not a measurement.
{"formula": "C16H32CoN2O16P4", "space_group": "P-1", "property": "refractive index and optical absorption", "method": {"name": "r²SCAN+rVV10 by independent particles, moved to HSE06's gap, without excitons, local fields, phonons or spin–orbit coupling", "program": "dft", "known_error": "We have no test on magnets, and in our tests on 54 other crystals with direct gaps over 1.2 eV, it missed the refractive index measured below the gap by 3% on average."}, "notes": ["The onsets share the error of HSE06's gap. In our tests on 44 magnetic insulators of 3d metals, HSE06 missed the measured gap, mostly an edge of absorption, by 0.7 eV on average, and was usually too wide.", "Coordinates of k are in the reciprocal axes of the conventional cell.", "The remaining notes are on the crystal's structure and ground state.", "Without a U, the gap in r²SCAN+rVV10 of a compound with moments on an open d shell can be several times too narrow.", "r²SCAN+rVV10 can choose the wrong magnetic order, or give one to a crystal that really has none."], "caution": "Some of these results are doubtful; see the notes after them.", "values": {"refractive_index_at_long_wavelengths": 1.54, "electronic_permittivity": 2.38, "refractive_index_at_589_nm": 1.56, "refractive_index_at_589_nm_by_polarisation": {"at 30° from b": 1.48, "along c": 1.58, "at 46° from a": 1.6}, "birefringence_at_long_wavelengths": 0.117, "birefringence_at_589_nm": 0.123, "abbe_number": 67, "onset_of_direct_absorption_at_1_per_μm_eV": 7.42, "onset_above_band_gap_eV": 2.51, "onset_of_direct_absorption_at_10_per_μm_eV": 7.64, "direct_absorption_at_589_nm_per_μm": 0, "efficiency_of_an_ideal_solar_cell_0.5_μm_thick_by_direct_absorption_percent": 0.0}, "structure": {"cell": {"a": 7.213, "b": 7.599, "c": 13.131, "alpha": 82.96, "beta": 75.68, "gamma": 73.53}, "sites": [["N", "2i", 0.1271, 0.7123, 0.237], ["H", "2i", -0.0044, 0.2834, 0.3486], ["H", "2i", 0.023, 0.8094, 0.2049], ["H", "2i", 0.0944, 0.5206, 0.8746], ["H", "2i", 0.1274, 0.5867, 0.2126], ["H", "2i", 0.1765, 0.9563, 0.7128], ["H", "2i", 0.24, 0.0744, 0.4405], ["H", "2i", 0.2482, 0.6638, 0.9622], ["H", "2i", 0.264, 0.7369, 0.2017], ["H", "2i", 0.2998, 0.5012, 0.5511], ["H", "2i", 0.3103, 0.1234, 0.6816], ["H", "2i", 0.351, 0.9543, 0.5918], ["H", "2i", 0.3782, 0.7861, 0.9798], ["H", "2i", 0.3617, 0.3755, 0.2941], ["H", "2i", 0.4068, -0.007, 0.199], ["H", "2i", 0.4835, 0.3651, 0.3959], ["H", "2i", 0.5088, 0.5275, 0.2882], ["Co", "1a", 0, 0, 0], ["C", "2i", 0.0286, 0.7167, 0.5666], ["C", "2i", 0.0894, 0.7155, 0.3516], ["C", "2i", 0.0826, 0.1656, 0.5941], ["C", "2i", 0.1093, 0.1668, 0.4851], ["C", "2i", 0.1954, 0.5971, 0.5104], ["C", "2i", 0.2292, 0.5937, 0.4015], ["C", "2i", 0.2373, 0.0435, 0.6482], ["C", "2i", 0.405, 0.459, 0.3415], ["P", "2i", 0.1966, 0.2087, 0.1338], ["P", "2i", 0.31, 0.2573, 0.9054], ["O", "2i", 0.0709, 0.0872, 0.1249], ["O", "2i", 0.089, 0.4043, 0.1601], ["O", "2i", 0.1585, 0.1628, 0.8973], ["O", "2i", 0.2265, 0.4715, 0.8999], ["O", "2i", 0.2456, 0.7689, 0.999], ["O", "2i", 0.3349, 0.128, 0.2114], ["O", "2i", 0.3573, 0.2124, 0.0217], ["O", "2i", 0.4918, 0.7969, 0.1694]], "relaxed_in": "r²SCAN+rVV10", "starting_structure": "a measured one from the Crystallography Open Database"}, "ground_state": {"method": "r²SCAN+rVV10", "program": "dft", "energy_above_hull_meV_per_atom": 71, "magnetic_order": "ferromagnetic", "kind_of_order_is_decided_in_this_method": false}, "notes_on_the_results": {"notes": ["Every transition is moved up by 2.94 eV, which makes the least direct gap 4.91 eV, as in HSE06. That is also its band gap.", "The transition across r²SCAN+rVV10's least direct gap, at the zone-boundary point k = (0, 0.5, 0.5), is forbidden or nearly so: its Kane energy 2|p|²/m is under 0.01 eV. The first transition at that point whose mean Kane energy is 1 eV or more lies 2.78 eV higher.", "Direct absorption that is under 1 per μm, but can still matter in a thick piece, begins at the least direct gap of 4.91 eV.", "Some polarisation reaches 1 per μm at 7.40 eV, and at 7.59 eV all of them do, a spread of 0.19 eV. The first polarisation lies at 23° from b and the last at 50° from a, 78° apart.", "Up to 12 eV, the mean ε₂, smoothed by 0.1 eV, has a peak of 5.1 at 8.1 eV.", "The shift exceeds the gap that it corrects, so the strength of the absorption near the edge is uncertain. Where that absorption is strong, the index is uncertain too, even at long wavelengths. In a magnet one shift for all transitions is crude, and those within an ion's own shell, which colour many such crystals, are missing.", "The remaining notes are on the crystal's structure and ground state.", "The magnetic order is undecided, since the lowest states are too close to rank with confidence. The spins lie 7.2 Å or more apart and hardly couple, so they would be paramagnetic at all but the lowest temperatures."]}, "run_times": {"this_property": ["HSE06 single point with band energies (71 atoms, 12 k-points, bands at 6 k-points, spin-polarised): 76 s on 32 vCPUs (AMD EPYC).", "r²SCAN+rVV10 single point with independent-particle optics (71 atoms, 96 k-points, 292 bands, k·p interpolation between the k-points, spin-polarised): 9.9 min on 16 vCPUs (Intel Xeon).", "r²SCAN+rVV10 single point with independent-particle optics (71 atoms, 96 k-points, 1 k-point for the optics, 96 empty bands, spin-polarised): 7.0 min on 16 vCPUs (Intel Xeon).", "Together these used 5.2 vCPU-hours."]}}